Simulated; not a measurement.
{"formula": "Y2CoB6", "space_group": "Pbam", "property": "magnetic ground state among collinear orders", "method": {"name": "r²SCAN", "program": "dft", "known_error": "On metals of V to Ni other than oxides and halides in our tests, it told rightly whether a magnet has a net moment or is an antiferromagnet in 82 of 96, made strong magnets' net moments 14% too large on average, and gave moments to 13 of 22 that have no magnetic order. Its competing phases and elements may have used any of our builds. Put on one zero, their energies agreed within 0.13 meV per atom in nine of ten, but about one magnetic run in fifty ended in another state."}, "notes": ["The moments are spins alone, and a site's is that within a sphere whose radius is about 0.4 of its atom's shortest bond.", "r²SCAN puts the magnetic metals Cr, Fe and Co too low in energy beside many of their compounds, so one that has been made can seem unstable, most of all where that element is among its competing phases.", "Plain r²SCAN's moments in the antiferromagnetic metals that we tested were about right where the measured ones are large, but 1 to 2 μB too high where those are about 2 μB or less. Plain r²SCAN also gives moments, small or large, to many metals that have no magnetic order."], "caution": "Some of these results are doubtful; see the notes after them.", "structure": {"cell": {"a": 9.117, "b": 11.475, "c": 3.602}, "sites": [["Y", "4g", 0.0565, 0.1295, 0], ["Y", "4g", 0.1743, 0.4145, 0], ["Co", "4g", 0.1388, 0.6786, 0], ["B", "4h", 0.014, 0.2886, 0.5], ["B", "4h", 0.0538, 0.5678, 0.5], ["B", "4h", 0.1114, 0.9696, 0.5], ["B", "4h", 0.1342, 0.8144, 0.5], ["B", "4h", 0.2084, 0.2351, 0.5], ["B", "4h", 0.2464, 0.5818, 0.5]], "relaxed_in": "r²SCAN", "starting_structure": "a calculated one from the Open Quantum Materials Database"}, "values": {"magnetic_order": "antiferromagnetic", "kind_of_order_is_decided_in_this_method": false, "net_moment_μB_per_formula_unit": 0.0, "site_moments_μB": {"Co": [1.31, -1.31]}, "list_of_orders": [{"order": "the ground state's order (spins opposed in none of the Co–Co pairs at 3.60 Å, 1/3 at 4.83 Å and all at 6.08 Å)", "energy_meV_per_magnetic_atom": -0.5}, {"order": "parallel spins", "energy_meV_per_magnetic_atom": 0}, {"order": "spins opposed in none of the Co–Co pairs at 3.60 Å, 1/3 at 4.83 Å and half at 6.08 Å", "energy_meV_per_magnetic_atom": 1.1}, {"order": "spins opposed in none of the Co–Co pairs at 3.60 Å, half at 4.83 Å and half at 6.08 Å", "energy_meV_per_magnetic_atom": 14.3}, {"order": "spins opposed in all of the Co–Co pairs at 3.60 Å, all at 4.83 Å and none at 6.08 Å", "energy_meV_per_magnetic_atom": 41}]}, "ground_state": {"method": "r²SCAN", "program": "dft", "energy_above_hull_meV_per_atom": 34}, "notes_on_the_results": {"notes": ["By their coarse meshes of k-points, the list's energies can be several meV off.", "The magnetic order is undecided, since the lowest states are too close to rank with confidence. One of them has a net moment of 1.3 μB per formula unit, and the values are for another. Spins are parallel out to 3.60 Å, and opposed in all of the Co–Co pairs at 4.82 Å and in none at 4.84 Å. The spins form alternating (100) layers, 2.0 to 2.5 Å apart.", "This is the lowest state found from 15 collinear starts. The list's distances and energies, per Co, are from rougher runs with fewer k-points, on the structure relaxed from parallel spins. With the two compared states relaxed and with the full k-points, this state lies 0.7 meV per Co below parallel spins. The list leaves out further states, from +14.9 up."]}}